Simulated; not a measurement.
{"formula": "Ac4CoBr5", "space_group": "Immm", "property": "magnetic ground state among collinear orders", "method": {"name": "r²SCAN+rVV10", "program": "dft", "known_error": "On oxides and halides that come out as metals without a U in our tests, it told rightly whether a magnet has a net moment or is an antiferromagnet in 25 of 44, and gave moments to 32 of 38 that have no magnetic order."}, "notes": ["The moments are spins alone, and a site's is that within a sphere whose radius is about 0.4 of its atom's shortest bond.", "A label such as Ac2 counts that element's sites, in the structure's order.", "The values with spin–orbit coupling rest on a further run, with no atom moved and the spins started along c. All the others leave it out.", "Plain r²SCAN's moments in the antiferromagnetic metals that we tested were about right where the measured ones are large, but 1 to 2 μB too high where those are about 2 μB or less. Plain r²SCAN also gives moments, small or large, to many metals that have no magnetic order.", "Without a U, r²SCAN+rVV10 can turn an insulating oxide or halide with moments into a metal."], "caution": "Some of these results are doubtful; see the notes after them.", "structure": {"cell": {"a": 4.272, "b": 8.834, "c": 18.276}, "sites": [["Co", "2a", 0, 0, 0], ["Ac", "4h", 0, 0.2805, 0.5], ["Ac", "4i", 0, 0, 0.1646], ["Br", "2d", 0.5, 0, 0.5], ["Br", "8l", 0, 0.2225, 0.3281]], "relaxed_in": "r²SCAN+rVV10", "starting_structure": "a calculated one from the Alexandria database"}, "values": {"magnetic_order": "antiferromagnetic", "kind_of_order_is_decided_in_this_method": true, "net_moment_μB_per_formula_unit": 0.0, "site_moments_μB": {"Co": [1.06, -1.06], "Ac2": [0.12, -0.12]}, "with_spin_orbit": {"sizes_of_spin_moments_μB": {"Co": 1.06}}, "without_it_on_the_same_k_points": {"sizes_of_spin_moments_μB": {"Co": 1.06}}, "list_of_orders": [{"order": "the ground state's order (spins opposed in all of the Co–Co pairs at 4.27 Å and all at 8.83 Å)", "energy_meV_per_magnetic_atom": -131}, {"order": "spins opposed in all of the Co–Co pairs at 4.27 Å and none at 8.83 Å", "energy_meV_per_magnetic_atom": -129}, {"order": "no moments", "energy_meV_per_magnetic_atom": 0}]}, "ground_state": {"method": "r²SCAN+rVV10", "program": "dft", "energy_above_hull_meV_per_atom": 54}, "notes_on_the_results": {"notes": ["By their coarse meshes of k-points, the list's energies can be several meV off.", "The crystal's relaxation moved far from the starting structure.", "The crystal's relaxation began in space group C2/m with 10 atoms in the primitive cell, and ended within 0.03 Å of the higher symmetry of space group Immm.", "Spins are opposed in all of the Co–Co pairs at 4.27 Å. The spins form alternating (110) layers, 3.8 Å apart.", "This is the lowest state found from 20 collinear starts. The list's distances and energies, per Co, are from rougher runs with fewer k-points, on one structure close to the final one. With the two compared states relaxed and with the full k-points, this state lies 65 meV per Co below parallel spins.", "In the relaxed state with parallel spins, an ion's moment is under half of its size here, so that difference isn't a coupling of the spins."]}}